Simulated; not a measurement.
{"formula": "HgCd2Se3", "space_group": "Cc", "property": "vacancy", "of": {"defect": "Se vacancy", "site": ["Se", "4a", 0.3732, 0.4159, 0.1234], "charge": 0}, "method": {"name": "r²SCAN+rVV10 supercell, relaxed in a fixed cell", "program": "dft", "known_error": "In 25 pure metals the vacancy's energy was 0.3 eV from the measured one on average and up to 1.1 eV off, and five vacancies other than O's in compounds with a gap were 0.2 to 1.1 eV too low; no alloy or metallic compound was checked, and of magnetic compounds only two oxides, whose O vacancies were 0.3 and 0.9 eV too high."}, "notes": ["It is in a supercell of 60 atoms that repeats every 12.2 Å.", "In the compound the chemical potential of Se is at most its element's, and wherever it is lower, the vacancy costs less by as much.", "Only the neutral defect was calculated, though in a crystal with a gap a charged one may cost less.", "An element's sites are numbered in the order in which the structure lists them.", "The values leave out spin–orbit coupling.", "The remaining notes are on the crystal's structure and ground state.", "With spin–orbit coupling a gap in r²SCAN+rVV10 is usually too narrow, so it needn't be nearer the real one than the gap without."], "caution": "The crystal's structure or ground state is in some doubt; see the notes after the results.", "values": {"formation_energy_with_its_atom_put_in_its_element_eV": 2.02, "the_same_with_no_atom_moved_eV": 2.51, "element_as": "trigonal Se (space group P3_121)", "change_of_net_moment_muB": 0.0}, "structure": {"cell": {"a": 7.488, "b": 12.97, "c": 7.495, "beta": 109.52}, "sites": [["Hg", "4a", 0, 0.0839, 0], ["Cd", "4a", 0.0005, 0.25, 0.5007], ["Cd", "4a", 0.4986, 0.083, 0.5007], ["Se", "4a", 0.3732, 0.4159, 0.1234], ["Se", "4a", 0.3744, 0.2486, 0.627], ["Se", "4a", 0.3773, 0.0836, 0.127]], "relaxed_in": "r²SCAN+rVV10", "starting_structure": "a calculated one from the Alexandria database"}, "ground_state": {"method": "r²SCAN+rVV10", "program": "dft", "energy_above_hull_meV_per_atom": 12, "magnetic_order": "none"}, "notes_on_the_results": {"notes": ["Of the sites that DFT relaxed, the cheapest is Se1. In the unrelaxed cell, electrons or holes crowd the bands, for which our own rough estimate has taken 0.81 eV off. Without such corrections, relaxing gains 1.30 eV.", "Relaxing moves the nearest atoms: 2 Cd by 0.16 Å inwards; 2 Hg by between 1.42 Å inwards and 0.62 Å outwards. The distances that shorten by 0.4 Å or more, to under 3.6 Å, are 2 Cd–Hg from 4.32 to 2.99 Å.", "The crystal's gap in r²SCAN+rVV10 is 0.43 eV, and the vacancy leaves no level deep in it, and no free electrons or holes. Its filled levels lie in the valence band or near it, so any electrons that it frees lie that low, which doesn't rule out a deep donor.", "A learned potential (PET-OMat) gave DFT its first guesses. It also pushed the atoms around this vacancy to look for other minima, and the lowest that it reached in that way led DFT to the form that counts. Such a search can miss a still lower one. Also relaxed: Se1 from its first guess, 0.03 eV higher (its largest move is Hg's 0.95 Å and its shortest new contact is Hg–Hg at 2.73 Å); Se3 from its first guess, 0.17 eV higher (its largest move is Hg's 1.61 Å and its shortest new contact is Cd–Hg at 3.04 Å); Se2 from its first guess, 0.21 eV higher (its largest move is Hg's 1.52 Å and its shortest new contact is Cd–Hg at 3.02 Å); Se2 from a pushed guess, 0.62 eV higher; Se3 from a pushed guess, 0.70 eV higher.", "The remaining notes are on the crystal's structure and ground state.", "In r²SCAN+rVV10, a gap as narrow as this crystal's is often half the real one, or less."]}, "run_times": {"this_property": ["The learned potential PET-OMat, relaxations of a supercell with a vacancy (59 atoms, 3 defect positions): 55 s on 16 vCPUs (AMD EPYC).", "r²SCAN+rVV10 relaxation in a fixed cell, 6 runs (59 atoms, 6 k-points): from 61 s (14 steps) to 2.1 min (6 steps) on 16 vCPUs, summing to 9.6 min.", "r²SCAN+rVV10 relaxation in a fixed cell, 4 runs (6 k-points): from 5 s (59 atoms, 4 steps) to 7 s (59 atoms, 9 steps) on one H100 GPU, summing to 23 s.", "r²SCAN+rVV10 single point, 17 runs: from 14 s (12 atoms, 30 k-points) to 5.9 min (59 atoms, 6 k-points, spin-polarised) on 4 vCPUs, summing to 50 min.", "r²SCAN+rVV10 single point, 5 runs: from 19 s (12 atoms, 120 k-points) to 2.2 min (59 atoms, 24 k-points) on 16 vCPUs, summing to 6.7 min.", "r²SCAN+rVV10 single point, 3 runs (59 atoms, 6 k-points, spin-polarised): 5 s each on one H100 GPU, summing to 15 s.", "Together these used 7.9 vCPU-hours and 38 s of an H100.", "Its runs, timed or not, include those on the perfect crystal, but not any shared ones behind its element's energy."]}}